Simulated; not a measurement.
{"material": "amorphous SiO₂/largely crystalline HfO₂ with an oxide layer of Nb, at 3.6×10¹⁴ cations/cm²", "family": "thinner and thicker dipole layers between amorphous silica and largely crystalline hafnia", "design": {"dopant": "Nb", "codopant": null, "share": 50, "cations": 4}, "added_cations_1e14_per_cm2": {"Nb": 3.63}, "method": "Learned potentials made this structure. NEP89 quenched the two films, and PET-MAD relaxed them, and then, with every mass set to 25 u, melted the middle of the stack at 5000 K, held it at 3200 K for 4.5 ps, cooled it to 1400 K in 9 ps and then to 100 K, and relaxed it. r²SCAN at 500 eV (PAW, Γ point, dipole correction) then relaxed it for up to 12 steps, towards 0.12 eV/Å. Atoms tagged 0 stayed where the potentials put them, and those tagged 2 moved as one body. The undoped stacks' and crystalline oxides' values were calculated beforehand in the DFT code, with the same PAW files. A threshold shift is the vacuum step of a blank, which is the same stack with a layer of HfO₂, less this stack's. The blank's layer has as many cations as this one. What HSE06 adds to the blank is taken from a blank with eight. No cell was tested for whether bonds still join the silica to the hafnia.", "check_against_measurements": "At this dose the method failed its check. With La, Al and Y, mean shifts from the blank were 0.165 V off, where predicting no shift gives 0.166, though the three came out in the measured order. From the stack with no layer, which wasn't the check's zero, they were 0.05 V off. The measured values were interpolated or scaled from other doses, and the other elements and quantities are unchecked at this one. No measured shift was compared for Nb.", "limits": "There is no silicon channel, gate metal or fixed charge, and the layer was put at the interface by hand. The potentials have no explicit long-range electrostatics. PET-MAD's energies favour large dipoles more than r²SCAN's do, so it probably exaggerates differences between layers. The slab's free faces can set its gap. The melt's height is fixed by an assumed volume for each oxide, which the added thickness mostly repeats.", "note": "This is one small glass. Its step scatters from glass to glass by 0.6 to 1.2 V, depending on the layer, so only the mean of many is a prediction. A state's shares are as the DFT code divides it among the atoms, and another division would give other shares.", "zero_of_the_shifts": "The blank only adds HfO₂ to HfO₂, which should shift nothing, yet its vacuum step lies 0.21 ± 0.05 V from that of the stack with no layer, for an unknown cause. So the zero of these shifts is unsure by about that much, and those from the blank were mostly more negative than the measured ones.", "threshold_shift_of_all_cells_V": {"mean": -0.245, "standard_error": 0.067, "cells": 128, "mean_from_the_stack_with_no_layer": -0.032}, "r2SCAN": {"vacuum_step_hafnia_less_silica_eV": -1.442, "slab_gap_eV": 3.373, "highest_filled_state_shares": {"O": 0.94, "Si": 0.0, "Hf": 0.05, "Nb": 0.01}, "lowest_empty_state_shares": {"O": 0.32, "Si": 0.0, "Hf": 0.05, "Nb": 0.63}, "threshold_shift_V": 0.028, "largest_force_left_eV_per_angstrom": 0.085, "dopants": {"Nb": {"effective_coordination_number": 4.41, "oxygen_bond_angstrom": 1.907, "share_of_its_oxygens_on_Si": 0.28, "share_of_its_oxygens_on_Hf": 0.61}}, "Si_O_Si_bridges": 42, "oxygens_on_one_Si": 12, "O_O_bonds": 0}, "structure_from_the_learned_potentials": {"cell_angstrom": [10.5, 10.5, 28.0], "elements": "O O O O O Si Si Si Si O Si Si O O O O O O O O Si Si O O Si Si O O O O Si O O Si Si O O Si O O Si Si Si Si O Si O O O O O O Si Si O O O Si O O O O O Si O O O O O Si O O Hf O Hf Hf Hf Hf O O O O O O O O O O O Hf O O O O O O O O O O O O O O Hf Hf Hf O O O O O Hf Hf Hf O O O O O Hf Hf Hf Hf Hf Hf O Hf O Hf Hf O O O O O Hf Hf O O Hf O O O Nb O O O Nb O O O Nb O O O O Nb", "tags": "01101001111001001110010101100011110000111111101110000111000000000011100122111121112121122122212112121221121221212121121212212222112211112122211211111111111111", "positions_angstrom": [[1.5, 6.109, 8.589], [0.662, 2.297, 12.16], [0.742, 10.278, 11.258], [9.453, 1.032, 5.262], [8.91, 9.043, 11.594], [4.208, 8.184, 6.267], [9.647, 2.476, 6.057], [8.96, 8.207, 12.978], [10.021, 9.523, 10.536], [4.875, 10.299, 11.275], [7.88, 5.029, 9.426], [3.072, 6.487, 8.456], [7.533, 4.379, 7.958], [7.552, 7.419, 12.998], [8.498, 3.562, 5.643], [2.8, 2.696, 7.581], [8.938, 2.968, 13.502], [0.716, 6.762, 15.555], [5.243, 4.021, 10.716], [9.347, 2.106, 7.62], [7.524, 4.675, 6.372], [5.998, 7.13, 13.355], [7.769, 8.031, 7.701], [2.682, 6.244, 13.864], [6.704, 9.218, 7.73], [0.023, 6.796, 8.931], [7.503, 1.052, 14.707], [3.265, 4.152, 5.497], [8.193, 6.123, 5.987], [9.105, 8.671, 5.461], [0.014, 2.595, 13.642], [2.167, 1.524, 9.893], [9.286, 0.226, 9.705], [7.421, 2.546, 13.957], [9.963, 10.041, 5.773], [0.976, 9.902, 5.254], [5.645, 8.907, 6.546], [2.952, 1.328, 8.446], [6.401, 1.58, 10.16], [6.219, 1.69, 17.113], [5.419, 6.539, 16.475], [5.238, 5.683, 10.63], [1.57, 1.165, 11.388], [6.501, 2.982, 10.996], [9.361, 5.76, 9.464], [2.338, 2.895, 6.024], [6.673, 3.45, 15.046], [3.904, 6.37, 9.925], [8.545, 5.668, 14.561], [3.351, 7.867, 7.62], [0.69, 3.065, 5.892], [9.98, 10.101, 7.395], [4.397, 5.188, 6.135], [5.49, 0.265, 9.852], [6.041, 9.362, 9.222], [6.592, 2.566, 12.555], [5.934, 4.643, 5.932], [2.359, 10.478, 5.869], [3.961, 5.355, 7.703], [3.424, 9.337, 5.447], [2.252, 0.192, 7.501], [2.692, 1.472, 5.274], [4.458, 0.77, 8.709], [8.807, 7.499, 6.594], [10.143, 7.243, 7.457], [4.354, 6.725, 5.52], [0.095, 8.159, 9.819], [0.065, 1.324, 14.66], [7.835, 3.784, 10.478], [9.003, 0.622, 8.177], [7.481, 0.161, 7.747], [5.379, 6.191, 12.178], [3.988, 5.038, 22.317], [5.138, 3.286, 22.742], [7.835, 1.715, 18.603], [7.964, 5.028, 18.603], [9.185, 0.107, 15.561], [2.569, 4.721, 15.213], [10.388, 3.296, 22.746], [3.964, 10.489, 16.861], [4.497, 10.384, 19.31], [4.031, 3.294, 18.199], [2.696, 3.294, 22.693], [1.537, 4.496, 16.928], [5.459, 5.038, 20.928], [9.424, 8.442, 18.378], [7.088, 10.387, 19.125], [5.458, 8.539, 20.926], [10.385, 10.295, 22.741], [5.397, 3.542, 16.578], [7.943, 10.294, 22.692], [7.985, 8.543, 20.734], [5.46, 1.541, 20.923], [7.531, 9.634, 16.542], [2.694, 10.291, 22.689], [9.481, 3.541, 16.255], [10.436, 7.404, 12.939], [2.738, 1.546, 20.734], [5.522, 8.008, 17.2], [2.736, 8.545, 20.729], [1.588, 3.24, 19.149], [5.136, 10.29, 22.739], [5.133, 6.788, 22.741], [9.395, 5.957, 17.356], [5.84, 0.098, 15.97], [1.324, 10.296, 21.216], [3.275, 1.353, 18.718], [7.987, 5.042, 20.736], [10.384, 6.792, 22.742], [5.18, 8.517, 13.377], [7.942, 6.796, 22.692], [1.96, 10.224, 18.879], [6.577, 3.29, 21.216], [0.279, 2.803, 17.617], [1.327, 3.296, 21.218], [0.776, 3.965, 14.294], [7.075, 6.768, 19.147], [7.988, 1.545, 20.735], [9.373, 1.171, 17.43], [7.946, 3.294, 22.693], [7.535, 8.599, 18.406], [3.986, 8.539, 22.314], [9.237, 8.543, 22.32], [0.382, 7.495, 17.512], [6.573, 6.79, 21.217], [9.24, 5.042, 22.32], [2.692, 6.795, 22.685], [3.992, 1.54, 22.317], [3.994, 6.674, 19.057], [2.877, 5.08, 18.602], [6.575, 10.291, 21.216], [0.208, 8.545, 20.93], [6.735, 3.413, 18.998], [0.244, 9.473, 16.444], [1.81, 1.463, 17.035], [2.35, 9.385, 14.714], [9.24, 1.545, 22.321], [3.65, 8.636, 18.834], [0.21, 1.549, 20.93], [2.737, 5.04, 20.732], [1.322, 6.794, 21.213], [2.379, 8.309, 17.256], [9.25, 3.344, 18.859], [0.208, 5.044, 20.928], [9.874, 5.207, 15.516], [3.975, 5.67, 16.588], [2.631, 8.534, 12.383], [2.758, 0.853, 12.434], [1.65, 7.756, 13.716], [1.317, 6.538, 19.007], [3.894, 3.339, 15.29], [9.14, 9.165, 14.24], [2.026, 10.09, 16.491], [5.758, 6.567, 14.879], [6.641, 6.032, 9.825], [4.838, 0.422, 14.282], [6.41, 5.333, 17.098], [4.004, 9.977, 12.903]]}, "structure_after_r2SCAN": {"cell_angstrom": [10.5, 10.5, 28.0], "elements": "O O O O O Si Si Si Si O Si Si O O O O O O O O Si Si O O Si Si O O O O Si O O Si Si O O Si O O Si Si Si Si O Si O O O O O O Si Si O O O Si O O O O O Si O O O O O Si O O Hf O Hf Hf Hf Hf O O O O O O O O O O O Hf O O O O O O O O O O O O O O Hf Hf Hf O O O O O Hf Hf Hf O O O O O Hf Hf Hf Hf Hf Hf O Hf O Hf Hf O O O O O Hf Hf O O Hf O O O Nb O O O Nb O O O Nb O O O O Nb", "tags": "01101001111001001110010101100011110000111111101110000111000000000011100122111121112121122122212112121221121221212121121212212222112211112122211211111111111111", "positions_angstrom": [[1.5, 6.109, 8.589], [0.651, 2.29, 11.977], [0.743, 10.23, 11.245], [9.453, 1.032, 5.262], [8.88, 9.014, 11.484], [4.208, 8.184, 6.267], [9.647, 2.476, 6.057], [8.984, 8.088, 12.805], [10.025, 9.516, 10.483], [4.878, 10.354, 11.244], [7.886, 5.04, 9.413], [3.072, 6.487, 8.456], [7.533, 4.379, 7.958], [7.56, 7.338, 12.819], [8.498, 3.562, 5.643], [2.8, 2.696, 7.581], [8.951, 2.924, 13.314], [0.789, 6.67, 15.312], [5.242, 3.976, 10.586], [9.347, 2.106, 7.62], [7.524, 4.675, 6.372], [6.014, 7.083, 13.214], [7.769, 8.031, 7.701], [2.717, 6.162, 13.593], [6.704, 9.218, 7.73], [0.031, 6.794, 8.922], [7.562, 0.959, 14.499], [3.265, 4.152, 5.497], [8.193, 6.123, 5.987], [9.105, 8.671, 5.461], [0.022, 2.553, 13.456], [2.162, 1.503, 9.863], [9.313, 0.26, 9.701], [7.458, 2.465, 13.793], [9.963, 10.041, 5.773], [0.976, 9.902, 5.254], [5.645, 8.907, 6.546], [2.952, 1.328, 8.446], [6.462, 1.563, 10.061], [6.242, 1.589, 16.888], [5.436, 6.476, 16.306], [5.232, 5.637, 10.557], [1.571, 1.116, 11.331], [6.51, 2.963, 10.896], [9.359, 5.775, 9.461], [2.338, 2.895, 6.024], [6.764, 3.377, 14.904], [3.899, 6.361, 9.911], [8.573, 5.616, 14.337], [3.351, 7.867, 7.62], [0.69, 3.065, 5.892], [9.98, 10.101, 7.395], [4.397, 5.188, 6.135], [5.51, 0.266, 9.822], [6.04, 9.347, 9.216], [6.561, 2.52, 12.445], [5.934, 4.643, 5.932], [2.359, 10.478, 5.869], [3.961, 5.355, 7.703], [3.424, 9.337, 5.447], [2.252, 0.192, 7.501], [2.692, 1.472, 5.274], [4.458, 0.77, 8.709], [8.807, 7.499, 6.594], [10.143, 7.243, 7.457], [4.354, 6.725, 5.52], [0.126, 8.173, 9.772], [0.089, 1.26, 14.441], [7.849, 3.794, 10.459], [9.003, 0.622, 8.177], [7.481, 0.161, 7.747], [5.37, 6.092, 12.111], [4.066, 4.956, 22.05], [5.216, 3.205, 22.475], [7.894, 1.633, 18.342], [8.033, 4.947, 18.349], [9.236, 0.009, 15.34], [2.609, 4.66, 14.964], [10.465, 3.215, 22.479], [4.018, 10.362, 16.686], [4.566, 10.302, 19.099], [4.086, 3.208, 17.97], [2.773, 3.213, 22.426], [1.586, 4.405, 16.679], [5.536, 4.956, 20.661], [9.535, 8.391, 18.142], [7.161, 10.307, 18.864], [5.535, 8.458, 20.659], [10.462, 10.214, 22.474], [5.435, 3.473, 16.36], [8.02, 10.212, 22.424], [8.062, 8.462, 20.467], [5.536, 1.46, 20.656], [7.611, 9.521, 16.314], [2.771, 10.21, 22.422], [9.513, 3.485, 16.022], [10.454, 7.285, 12.691], [2.815, 1.465, 20.466], [5.536, 7.96, 17.013], [2.813, 8.464, 20.462], [1.646, 3.153, 18.886], [5.213, 10.209, 22.471], [5.21, 6.707, 22.474], [9.447, 5.902, 17.114], [5.89, -0.033, 15.8], [1.401, 10.215, 20.948], [3.358, 1.262, 18.47], [8.064, 4.961, 20.469], [10.461, 6.711, 22.475], [5.202, 8.476, 13.248], [8.019, 6.715, 22.425], [2.027, 10.147, 18.602], [6.654, 3.209, 20.949], [0.339, 2.724, 17.362], [1.404, 3.215, 20.951], [0.811, 3.903, 14.077], [7.17, 6.69, 18.888], [8.065, 1.464, 20.468], [9.44, 1.082, 17.183], [8.023, 3.212, 22.426], [7.652, 8.519, 18.182], [4.063, 8.458, 22.047], [9.314, 8.462, 22.052], [0.459, 7.41, 17.26], [6.65, 6.708, 20.95], [9.317, 4.961, 22.053], [2.769, 6.714, 22.418], [4.069, 1.458, 22.05], [4.067, 6.579, 18.8], [2.928, 4.998, 18.348], [6.652, 10.21, 20.949], [0.285, 8.464, 20.662], [6.805, 3.333, 18.734], [0.318, 9.385, 16.193], [1.882, 1.38, 16.78], [2.444, 9.271, 14.488], [9.317, 1.464, 22.054], [3.755, 8.545, 18.562], [0.287, 1.467, 20.663], [2.814, 4.958, 20.464], [1.399, 6.712, 20.946], [2.437, 8.221, 17.022], [9.316, 3.259, 18.599], [0.285, 4.963, 20.66], [9.909, 5.145, 15.27], [3.991, 5.611, 16.359], [2.662, 8.471, 12.153], [2.728, 0.818, 12.409], [1.681, 7.669, 13.455], [1.378, 6.446, 18.749], [3.948, 3.298, 15.05], [9.219, 9.009, 14.086], [2.083, 10.012, 16.276], [5.812, 6.521, 14.731], [6.634, 6.033, 9.782], [4.857, 0.4, 14.171], [6.422, 5.266, 16.908], [3.986, 9.936, 12.835]]}, "run_times": ["melt and quench of 2 cells with the learned potential PET-MAD, 64 runs (158 atoms): 1,985 to 5,702 s each on 4 vCPUs (AMD EPYC, Intel Xeon).", "r²SCAN relaxation, 128 runs (158 atoms): 85 to 743 s each on 16 vCPUs (AMD EPYC, Intel Xeon).", "HSE06 single point, 4 runs (158 atoms): 402 to 542 s each on 16 vCPUs (AMD EPYC)."]}